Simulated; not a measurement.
{"formula": "CaMg4Ge2", "space_group": "P4_2/mnm", "property": "orbital make-up of the electronic states", "method": {"name": "r²SCAN, with Löwdin's projections of the states", "program": "our DFT code", "known_error": "In our tests on 61 crystals, our DFT code and VASP agreed within 0.05 eV on a centre and 1 point on a share nine times in ten, but another choice of orbitals often changes a share by 10 to 60% of itself, and typically moves a centre by 0.1 eV, or by 0.3 for an early metal's d and 0.7 for a metal's p."}, "notes": ["Our DFT code projects the states on free atoms' orbitals, made orthogonal by Löwdin's method, and our own script averages over energy, so counts and shares are approximate.", "A shell's centre is the mean energy of the middle 80% of its filled states, over all its element's atoms, and its marks are the means around their 10% and 90% points. Its count includes its share of the bonds, so a formally empty shell has one too.", "Energies are from the Fermi level, and states are counted down to −17 eV. A shell may have gaps between its marks, so its centre is a mean and needn't be a level. Weight in a distant band can pull a mark far out, and the centre too.", "Densities of states are of both spins, and are converged to about 5%, except beside narrow peaks and in dips. Those at the Fermi level are averaged over about 0.1 eV, so beside a steep edge they take in its tail.", "The empty d shell of Ca is projected on for the shares, and not for the counts.", "The d shell of Ca is wide enough to take in part of the neighbours' states, so its weight at the Fermi level can be too high."], "caution": "Some of these results are doubtful; see the notes after them.", "structure": {"cell": {"a": 8.489, "c": 4.282}, "sites": [["Ca", "2a", 0, 0, 0], ["Mg", "8i", 0.1632, 0.5908, 0], ["Ge", "4f", 0.2932, 0.2932, 0]], "relaxed_in": "r²SCAN", "starting_structure": "a calculated one from the Alexandria database"}, "values": {"filled_shells": {"Ge 4s": {"electrons_per_atom": 1.8, "centre_eV": -8.6, "lower_mark_eV": -9.4, "upper_mark_eV": -4.5}, "Ge 4p": {"electrons_per_atom": 4.4, "centre_eV": -2.48, "lower_mark_eV": -4.5, "upper_mark_eV": -0.9}}, "states_at_the_fermi_level_per_eV_per_atom": 0.32, "mean_states_per_eV_per_atom_in_ranges_from_the_fermi_level": {"−1.5 to 0 eV": 0.34, "−0.3 to 0 eV": 0.28, "0 to 0.3 eV": 0.25, "0 to 1.5 eV": 0.33}, "shares_at_the_fermi_level_percent": {"Ge 4p": 22, "Ca 3d": 19, "Ge 4s": 3, "the rest": 56}, "states_at_the_fermi_level_per_eV_per_atom_of_its_element": {"Ca 3d": 0.44, "Ge 4s": 0.03, "Ge 4p": 0.25}}, "ground_state": {"method": "r²SCAN", "program": "our DFT code", "energy_above_hull_meV_per_atom": 70, "magnetic_order": "none"}, "notes_on_the_results": {"notes": ["Within 1.5 eV of the Fermi level the density of states, per eV and atom and averaged over about 0.1 eV, is highest (0.58) at the upper end of that range. Within 1.5 eV of the Fermi level it is lowest (0.18) at +0.40 eV.", "The rest of the states lies in shells that aren't named, such as most elements' outer s, or in no orbital, as between the atoms. At the Fermi level it is so large that the named shells are a poor description. Most metals' empty p shells aren't projected on, so their neighbours' counts and shares take in part of that weight."]}, "run_times": {"this_property": ["Our DFT code, r²SCAN single point with density of states, 2 runs (14 atoms, 200 k-points, 960-point k-mesh for the density of states): 24 to 29 s each on 16 vCPUs (AMD EPYC).", "Of these, the runs added for the analysis of the shells (methods run: r²SCAN) used 7.7 vCPU-minutes.", "Of these, the runs added for the analysis of the Fermi level (methods run: r²SCAN) used 6.4 vCPU-minutes.", "A calculation may also rest on runs that weren't added for it."]}}